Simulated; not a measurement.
{"formula": "Y3Pt2Al3", "space_group": "Pnma", "property": "electric field gradients and quadrupole couplings", "method": {"name": "r²SCAN", "program": "dft", "known_error": "These runs use's own PAW data, which differ from the ground state's."}, "notes": ["The gradients are for atoms at rest. Vzz is the tensor's principal value of largest size. A coupling is the size of eQVzz/h, for the isotope's tabulated quadrupole moment Q (Stone, IAEA, INDC(NDS)-0833, 2021). A site's number counts its element's sites in the structure's order.", "Spin–orbit coupling is left out, which can move the gradients at and beside Pt. In our tests it moved some heavy elements' by next to nothing, and Bi's in Bi₂Se₃ by over half.", "We haven't compared a gradient at Pt with measurement, so the known error doesn't cover it."], "values": {"sites": {"Y1": {"Vzz_1e21_V_per_m2": 7.25, "asymmetry": 0.23}, "Y2": {"Vzz_1e21_V_per_m2": -5.5, "asymmetry": 0.66}, "Pt": {"Vzz_1e21_V_per_m2": 15.4, "asymmetry": 0.23, "Vzz_axis": "at 60° to its shortest bond (to Al)"}, "Al1": {"Vzz_1e21_V_per_m2": 0.92, "asymmetry": 0.18, "isotope": "27Al", "quadrupole_coupling_size_MHz": 3.28, "highest_NQR_line_MHz": 0.977}, "Al2": {"Vzz_1e21_V_per_m2": 2.68, "asymmetry": 0.49, "isotope": "27Al", "quadrupole_coupling_size_MHz": 9.51, "highest_NQR_line_MHz": 2.74}}}, "structure": {"cell": {"a": 8.066, "b": 14.903, "c": 5.669}, "sites": [["Y", "4c", 0.1836, 0.25, 0.1295], ["Y", "8d", 0.0399, 0.1106, 0.6171], ["Pt", "8d", 0.1025, 0.6058, 0.8742], ["Al", "4c", 0.3371, 0.25, 0.6147], ["Al", "8d", 0.1813, 0.0352, 0.1135]], "relaxed_in": "r²SCAN", "starting_structure": "a calculated one from the Alexandria database"}, "ground_state": {"method": "r²SCAN", "program": "dft", "energy_above_hull_meV_per_atom": 59, "magnetic_order": "none"}, "notes_on_the_results": {"notes": ["By Löwdin's projections in the DFT code, Pt's d orbitals hold 9.00 electrons, and dxy + dx²−y² − (dxz + dyz)/2 − dz² is −0.02, with z along the axis of Vzz. These counts move charge from anions to cations, so they compare only between sites with like neighbours, and to about 0.03 electron. A positive imbalance makes Vzz more positive, but uneven p orbitals, which aren't counted, often outweigh it.", "The gradient at Pt is what is left of large parts that cancel.", "At Y1, Y2, Al1 and Al2, a coarser mesh of k-points may change the gradient by up to a quarter, or by 0.04 × 10²¹ V/m² where it is small."]}, "run_times": {"this_property": ["r²SCAN single point with electric field gradients (32 atoms, 168 k-points): 2.3 min on 4 vCPUs (Intel Xeon).", "r²SCAN single point with electric field gradients on a coarser k-mesh as a check (32 atoms, 80 k-points): 2.8 min on 4 vCPUs (Intel Xeon).", "r²SCAN single point (32 atoms, 140 k-points): 50 s on 16 vCPUs (Intel Xeon).", "Together these used 34 vCPU-minutes."]}}